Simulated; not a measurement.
{"formula": "MgHgSe2", "space_group": "Pna2_1", "property": "piezoelectric response", "method": {"name": "r²SCAN+rVV10, from the Berry phases and stresses of strained cells, the Born charges and the vibrations at Γ, at 0 K, with the response to a field in r²SCAN", "program": "dft", "known_error": "In our tests of r²SCAN on three crystals like wurtzite, d₃₃ was 2 to 20% from the measured one, and a soft crystal's coefficients, or those whose electrons' and atoms' parts largely cancel, can be much further off."}, "notes": ["The coefficients are the independent ones of one domain, in Voigt's notation, with x along a and y in the plane of a and b. e is for a held strain, and d for a free crystal. Both change sign in the inverted crystal.", "The values leave out spin–orbit coupling.", "The remaining notes are on the crystal's structure and ground state.", "The gap in r²SCAN+rVV10 is typically 20 to 30% too narrow, by our tests."], "values": {"largest_longitudinal_e_C_per_m2": 0.33, "largest_longitudinal_d_pC_per_N": 8.1, "largest_shear_d_pC_per_N": 18.7, "size_of_hydrostatic_d_pC_per_N": 1.2, "largest_longitudinal_g_mV_m_per_N": 70.1, "largest_thickness_coupling_k2_percent": 1.2, "largest_shear_thickness_coupling_k2_percent": 3.7, "largest_clamped_film_e31f_C_per_m2": 0.4, "largest_harvesting_figure_GPa": 1.5, "e_C_per_m2": {"e15": -0.22, "e24": -0.2, "e31": -0.24, "e32": -0.21, "e33": 0.33}, "d_pC_per_N": {"d15": -18.7, "d24": -16.3, "d31": -5.1, "d32": -4.1, "d33": 8.1}, "elastic_constants_GPa": {"C11": 71.5, "C12": 44.1, "C13": 37.8, "C22": 70.1, "C23": 37.4, "C33": 83.7, "C44": 12.2, "C55": 12.0, "C66": 13.2}}, "structure": {"cell": {"a": 7.405, "b": 8.5, "c": 6.979}, "sites": [["Mg", "4a", 0.084, 0.1243, 0], ["Hg", "4a", 0.0863, 0.6238, 0.0024], ["Se", "4a", 0.0766, 0.119, 0.3673], ["Se", "4a", 0.0884, 0.6323, 0.3841]], "relaxed_in": "r²SCAN+rVV10", "starting_structure": "a calculated one from the Alexandria database"}, "ground_state": {"method": "r²SCAN+rVV10", "program": "dft", "energy_above_hull_meV_per_atom": 37, "magnetic_order": "none"}, "notes_on_the_results": {"notes": ["The longitudinal e is largest in size along c, at +0.33 C/m². Of that, −0.73 comes from the electrons with the atoms held, and +1.06 from the atoms' shifts.", "A plate's most nearly longitudinal thickness vibration has a coupling k² of up to 1.2%, with the plate's normal along c. Along it, the static permittivity with the cell held is 12.5, and the stiffness against stretching is 84 GPa. A shear thickness vibration's k² is up to 3.7%, with the normal along a. Its motion is along (x, y, z) = (0.00, 0.00, 1.00), with an e of 0.22 C/m² in size and a stiffness at zero field of 12.0 GPa. The static permittivity along that normal is 12.4.", "In a film that its substrate holds in the plane, the transverse coefficient e₃₁,f, which is the charge on its faces for a stretch in the plane, is up to 0.40 C/m² in size, with the film's normal along (x, y, z) = (0.91, 0.00, 0.42). With that normal, e₃₁,f is +0.40 C/m² for a stretch along (x, y, z) = (−0.42, 0.00, 0.91), against +0.04 for one across that. Of the +0.40, −0.69 comes from the electrons with the atoms held, and +1.09 from the atoms' shifts. The harvesting figure e₃₁,f²/ε is up to 1.5 GPa, with the normal along (x, y, z) = (0.90, 0.00, 0.43), where the film's relative permittivity is 12.5.", "In size, the largest longitudinal d is 8.1 pC/N, along c. The largest voltage coefficient g of a plate with electrodes on its faces, which is d over the free crystal's permittivity, both along its normal, is 70.1 mV m/N, along c. The largest shear coefficient of any cut is 18.7 pC/N in size, with the field along a, and the shear in a plane that contains the field. The hydrostatic coefficient, which is the polarisation that an equal pressure on all sides gives, is 1.2 pC/N in size. For a field along the polar axis, in whichever sense gives the larger result, the least of the three principal strain coefficients is −5.1 pC/N."]}, "run_times": {"this_property": ["r²SCAN+rVV10 finite-difference Γ-point phonons with their ground state (16 atoms, 54 k-points): 12 min on 16 vCPUs (Intel Xeon).", "r²SCAN DFPT permittivity and Born charges with their ground state (16 atoms, 54 k-points, 128-point k-mesh for the density and further k-points of its own for the field's response): 5.5 min on 16 vCPUs (Intel Xeon).", "r²SCAN+rVV10 single point with Berry-phase polarisation, 7 runs (16 atoms, 100 k-points): 24 to 43 s each on 16 vCPUs (Intel Xeon), summing to 3.8 min.", "Together these used 5.6 vCPU-hours."]}}